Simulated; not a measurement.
{"formula": "TaNbMn4", "space_group": "F-43m", "property": "relaxed structure and formation energy", "method": {"name": "r²SCAN", "program": "dft", "known_error": "On magnetic metals in our tests, it missed measured formation enthalpies by 0.08 eV per atom and volumes by 2% on average. Its competing phases and elements may have used any of our builds. Put on one zero, their energies agreed within 0.13 meV per atom in nine of ten, but about one magnetic run in fifty ended in another state."}, "notes": ["A learned potential took the relaxation's first steps, and DFT finished it. No distortion of lower symmetry was looked for, except any that an order of spins or orbitals brings, so the crystal may be unstable against one.", "In our tests the cohesive energies of 22 transition metals missed by 0.4 eV per atom on average, and a compound carries its elements' errors in proportion.", "The states at the Fermi level are averaged over about 0.1 eV.", "The formation energy is relative to bcc Ta, bcc Nb and antiferromagnetic δ-Mn (lower in r²SCAN than its usual form).", "r²SCAN can give a metal moments that are too large, or that the real one lacks, and can choose the wrong order."], "caution": "Some of these results are doubtful; see the notes after them.", "values": {"formation_energy_eV_per_atom": -0.022, "energy_above_hull_meV_per_atom": 53, "cohesive_energy_eV_per_atom": 4.57, "band_gap_eV": 0.0, "states_at_fermi_level_per_eV_per_atom": 0.9, "unenhanced_sommerfeld_coefficient_mJ_per_K2_per_mol_of_atoms": 2.12, "density_g_per_cm3": 9.75, "volume_Å3_per_atom": 14.01, "magnetic_order": "antiferromagnetic", "kind_of_order_is_decided_in_this_method": true, "net_moment_μB_per_formula_unit": 0.0, "formation_energy_with_spin_orbit_eV_per_atom": -0.025, "band_gap_with_spin_orbit_eV": 0.0, "states_at_fermi_level_with_spin_orbit_per_eV_per_atom": 0.9, "dimensions_of_bonding": 3, "is_polar": false, "nearest_neighbours_Å": {"Mn–Mn": 2.45, "Nb–Mn": 2.88, "Ta–Mn": 2.88}, "neighbours": {"Ta": "12 Mn at 2.88 Å and 4 Nb at 3.01 Å", "Nb": "12 Mn at 2.88 Å and 4 Ta at 3.01 Å", "Mn": "6 Mn (3 at 2.45 and 3 at 2.47 Å), 3 Nb at 2.88 Å and 3 Ta at 2.88 Å [icosahedron]"}, "lowest_mixture_of_other_formulas": [{"formula": "NbMn2", "space_group": "P6_3/mmc", "share_of_atoms": 0.5, "formation_energy_eV_per_atom": -0.055, "structure_is_from": "the Materials Project"}, {"formula": "TaMn2", "space_group": "P6_3/mmc", "share_of_atoms": 0.5, "formation_energy_eV_per_atom": -0.095, "structure_is_from": "the Materials Project"}], "energy_above_that_mixture_meV_per_atom": 53}, "structure": {"cell": {"a": 6.953}, "sites": [["Ta", "4a", 0, 0, 0], ["Nb", "4c", 0.25, 0.25, 0.25], ["Mn", "16e", 0.6243, 0.6243, 0.6243]], "relaxed_in": "r²SCAN", "before_relaxation": {"source": "a calculated one from the Alexandria database", "space_group": "F-43m", "cell": {"a": 6.826}, "sites": [["Ta", "4a", 0, 0, 0], ["Nb", "4c", 0.25, 0.25, 0.25], ["Mn", "16e", 0.6253, 0.6253, 0.6253]]}}, "notes_on_the_results": {"notes": ["The values with spin–orbit coupling rest on a further run, with no atom moved and the spins started along c. All the others leave it out. The coupling's change in the states at the Fermi level is only rough, above all near a band's edge, since its tetrahedra aren't corrected for the bands' curvature.", "The hull is built from a list of measured and predicted phases of these elements, in the same method. Most of those were relaxed by a learned potential and then loosely by DFT, which in a few left the potential's cell as it was. Where a further search of such a phase's structure and magnetic order ended lower and lowers the hull, that result counts.", "Another structure of this formula, one built by analogy with a form of TaWFe₄, in space group P-3m1, lies 52 meV per atom below the crystal. That structure has a formation energy of −0.074 eV per atom and 14.5 Å³ per atom, and is listed with 12 atoms in its primitive cell. On its own mesh of k-points, that structure's gap is zero in r²SCAN.", "In its magnetic order, a distortion strains the crystal by up to 1.4% and shifts atoms by up to 0.05 Å, which is averaged out in the structure that is given."]}, "run_times": {"relaxation_and_ground_state": ["The learned potential PET-OMat, first guess at the structure, which DFT may not use (6 atoms): 10 s on 4 vCPUs (AMD EPYC).", "r²SCAN single point, 4 runs (6 atoms, spin-polarised): from 17 s (7×7×7 k-mesh, light settings) to 19 s (432 k-points, light settings) on 4 vCPUs (Intel Xeon), summing to 74 s.", "r²SCAN relaxation, 2 runs (6 atoms, spin-polarised, 6 steps): 22 s (8×8×8 k-mesh) and 29 s (432 k-points) on 4 vCPUs (Intel Xeon).", "r²SCAN relaxation, 5 runs (spin-polarised): from 13 s (6 atoms, 8×8×8 k-mesh, 6 steps) to 53 s (12 atoms, 256 k-points, 8 steps) on 16 vCPUs (Intel Xeon), summing to 2.2 min.", "r²SCAN single point, 19 runs: from 5 s (6 atoms, 7×7×7 k-mesh, light settings) to 50 s (12 atoms, 216 k-points, spin-polarised, light settings) on 4 vCPUs (Intel Xeon), summing to 7.4 min.", "r²SCAN single point, 4 runs (12 atoms, spin-polarised): from 13 s to 26 s (both of those: 500 k-points) on 16 vCPUs (Intel Xeon), summing to 76 s.", "r²SCAN single point with band energies (12 atoms, 500 k-points, bands at 144 k-points, spin-polarised): 36 s on 16 vCPUs (Intel Xeon).", "r²SCAN single point with density of states (12 atoms, 108 k-points, 864-point k-mesh for the density of states, spin-polarised): 17 s on 16 vCPUs (Intel Xeon).", "r²SCAN+SOC single point with density of states (12 atoms, 108 k-points, 864-point k-mesh for the density of states): 65 s on 16 vCPUs (Intel Xeon).", "Together these used 2.1 vCPU-hours."]}}